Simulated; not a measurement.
{"formula": "CaZr(AsO4)2", "space_group": "C2/m", "property": "electric field gradients and quadrupole couplings", "method": {"name": "r²SCAN", "program": "dft", "known_error": "In our tests on 74 crystals, 83 quadrupole couplings of various elements lay typically 10% from the measured ones, and within 25% four times in five, though small ones can be far off."}, "notes": ["The gradients are for atoms at rest. Vzz is the tensor's principal value of largest size. A coupling is the size of eQVzz/h, for the isotope's tabulated quadrupole moment Q (Stone, IAEA, INDC(NDS)-0833, 2021). A site's number counts its element's sites in the structure's order.", "The remaining notes are on the crystal's structure and ground state.", "The gap in r²SCAN is typically 20 to 30% too narrow, by our tests."], "caution": "Some of these results are doubtful; see the notes after them.", "values": {"sites": {"Ca": {"Vzz_1e21_V_per_m2": -3.99, "asymmetry": 0.82, "isotope": "43Ca", "quadrupole_coupling_size_MHz": 3.93, "highest_NQR_line_MHz": 0.782}, "Zr": {"Vzz_1e21_V_per_m2": -8.62, "asymmetry": 0.35, "isotope": "91Zr", "quadrupole_coupling_size_MHz": 36.7, "highest_NQR_line_MHz": 10.8}, "As": {"Vzz_1e21_V_per_m2": -8.39, "asymmetry": 0.06, "Vzz_axis": "towards a neighbouring O", "isotope": "75As", "quadrupole_coupling_size_MHz": 63.1, "highest_NQR_line_MHz": 31.6}, "O1": {"Vzz_1e21_V_per_m2": 12.3, "asymmetry": 0.13, "isotope": "17O", "quadrupole_coupling_size_MHz": 7.64, "highest_NQR_line_MHz": 2.28}, "O2": {"Vzz_1e21_V_per_m2": 13.9, "asymmetry": 0.21, "isotope": "17O", "quadrupole_coupling_size_MHz": 8.62, "highest_NQR_line_MHz": 2.56}, "O3": {"Vzz_1e21_V_per_m2": 11.9, "asymmetry": 0.19, "isotope": "17O", "quadrupole_coupling_size_MHz": 7.39, "highest_NQR_line_MHz": 2.2}}}, "structure": {"cell": {"a": 8.396, "b": 5.614, "c": 7.21, "beta": 89.86}, "sites": [["Ca", "2a", 0, 0, 0], ["Zr", "2c", 0, 0, 0.5], ["As", "4i", 0.3593, 0, 0.2604], ["O", "4i", 0.2388, 0, 0.4473], ["O", "4i", 0.2716, 0, 0.0571], ["O", "8j", 0.0247, 0.2507, 0.7185]], "relaxed_in": "r²SCAN", "starting_structure": "a calculated one from the Alexandria database"}, "ground_state": {"method": "r²SCAN", "program": "dft", "energy_above_hull_meV_per_atom": 36, "magnetic_order": "none"}, "notes_on_the_results": {"notes": ["By Löwdin's projections, As's p orbital along the axis of Vzz holds 0.66 electrons, and the two across it 0.66 each on average. These counts move charge from anions to cations, so they compare only between sites with like neighbours, and to about 0.03 electron. In our tests an imbalance of under 0.2 electron followed the gradient poorly.", "Where the asymmetry is near 1, Vzz's sign and axis say little."]}, "run_times": {"this_property": ["r²SCAN single point with electric field gradients (12 atoms, 240 k-points): 18 s on 4 vCPUs (AMD EPYC).", "r²SCAN single point (12 atoms, 240 k-points): 25 s on 4 vCPUs (AMD EPYC).", "Together these used 2.9 vCPU-minutes."]}}